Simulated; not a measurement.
{"film": "amorphous Si₄O₅N₂", "guest": "Mn", "charge": "0", "method": "Plane-wave PAW DFT in our DFT code, at Γ, in fixed periodic cells with one added atom of the guest. Many starts were proposed by a learned potential, and r²SCAN found every structure here, with a cutoff of 330 eV, coarse grids and a held total spin. Energies are single points at those structures, with a free spin and the program's search for lower electronic states, in r²SCAN, r²SCAN+rVV10 and PBEsol at 570 eV, and in HSE06 and DD-PBE0 at 510 eV. (The cutoffs are smooth, and the program's warnings quote their upper ends, 10% higher.) Another method may prefer another site, spin or path than r²SCAN's. DD-PBE0 is PBE0 with 1/ε∞ of exact exchange, here 0.39. A full shell with a wide gap was tested for a magnetic state only in r²SCAN. There is no spin–orbit coupling, and no thermal or zero-point term. A cell's highest filled and lowest empty Kohn–Sham levels are given where they lie at the guest, shifted for its images, which can put them outside the gap.", "cells": "The film is modelled by 6 periodic cells, with no surface, which were chosen from 32 for a low energy, a wide gap and few dangling bonds. First learned NEP potentials quenched them from the melt at a median rate of about 4 K/ps and a chosen density, with springs against gas molecules, and the learned PET-MAD-S 1.6 annealed those. r²SCAN, in an earlier build of our DFT code, then aged each by keeping whichever of over 100 local disturbances lowered it, and r²SCAN+rVV10 relaxed it to zero stress. This record uses 2 of them.", "check_against_measurements": "This film and charge haven't been checked. In the method's main check, which it missed, singly charged ions' barriers in SiO₂ and As₂Se₃ were about a quarter too low. Six looser comparisons were from 56% too low to 31% too high, and four disputed or doubtful measurements were missed by factors of 2 to 9.", "known_errors": "Cells' barriers scatter by a median 21% of their mean. A missed chain leaves a barrier too high, and a missed site too low. Searched twice as hard from another seed, 11 barriers under 2.8 eV moved by a mean of 7% (37% at worst). Higher ones are usually too high: 11 moved by a mean of 12% (39% at worst), mostly downwards. The RPA, at r²SCAN's structures, differed from 113 full shells' barriers by a mean of 4%, and VASP's r²SCAN from 14 barriers by 1%. In cells four times as large, 9 barriers at charge +1 moved by a mean of 1.4%, and 3 other saddles weren't found again. Real films have rarer and deeper traps, and other defects, than a few small cells do.", "film_alone": {"atoms_in_a_cell": {"N": 20, "O": 50, "Si": 40}, "density_g_per_cm3": 2.5, "r²SCAN_permittivity_at_Γ_as_a_median_of_three_cells": {"static": 4.71, "optical": 2.55}, "gap_at_Γ_eV": {"r²SCAN": 4.7, "r²SCAN+rVV10": 4.6, "PBEsol": 4.09, "HSE06": 5.65, "DD-PBE0": 7.7}}, "definitions": "A cell's barrier is the highest top on the lowest chain of hops found that takes the guest from its lowest site to a site at least 10 Å away, and counts from the lowest site. The search, in r²SCAN, pulled the guest from the low sites in many directions, ran elastic bands between some of them, converged the saddles that mattered, and relaxed to both sides of each. The other methods were run only at the first site and r²SCAN's one or two highest tops, so they can miss their own highest. It's that atom's own barrier, with no field and no other defect. The charge is the whole cell's, and the barrier has no correction for its images. The film's strain energy is that of its atoms as they stand, with the guest taken away, over the untouched film. Its lasting change compares the last site with the first, each emptied and relaxed. Two of the film's atoms count as bonded up to 0.33 Å over their covalent radii's sum, unless both are Si, Ge, B or P and they share two or more N, O or C neighbours. A bond is listed as broken or made only if their distance also changes by over 0.5 Å, and a metal's contacts with metals, Si or Ge aren't listed.", "this_charge's_mean_energy_over_the_stablest_at_mid-gap_eV": {"r²SCAN": 0.0, "HSE06": 0.0}, "mean_barrier_eV": {"r²SCAN": 2.47, "r²SCAN+rVV10": 2.42, "PBEsol": 2.45, "HSE06": 2.63, "DD-PBE0": 2.81}, "methods_spread_percent_of_r²SCAN's": 16, "methods_agree_on_the_cells'_order": true, "rates": {"about": "log₁₀ of the rate a second of such a move, from each method's mean barrier, with an assumed prefactor of 10¹³ a second, no field, and the film and the charge unchanged. An error of 0.2 eV is 1.5 powers of ten at 400 °C.", "100 °C": {"r²SCAN": -20.4, "r²SCAN+rVV10": -19.7, "PBEsol": -20.1, "HSE06": -22.5, "DD-PBE0": -25.0, "r²SCAN's_slowest_and_fastest_cells": [-24.7, -15.9]}, "400 °C": {"r²SCAN": -5.5, "r²SCAN+rVV10": -5.1, "PBEsol": -5.3, "HSE06": -6.7, "DD-PBE0": -8.0, "r²SCAN's_slowest_and_fastest_cells": [-7.9, -3.0]}}, "by_cell": {"cell 1": {"search": "194 pulls and 15 bands met 77 sites and 7 converged saddles, in 5,510 force calls, of which the last 3,723 gained little or nothing.", "barrier_eV": {"r²SCAN": 2.14, "r²SCAN+rVV10": 2.12, "PBEsol": 2.17, "HSE06": 2.26, "DD-PBE0": 2.34}, "r²SCAN": {"lowest_site": {"film's_bonds_changed": {"broken": {"Si–N": 1}, "made": {"Si–Si": 1}}, "neighbours_Å": "N 1.98, O 2.12, O 2.24, O 2.38", "guest's_Bader_charge_e": 1.44, "cell's_moment_μB": 5.0, "guest's_Hirshfeld_moment_μB": 4.61, "lowest_empty_level": {"over_the_film's_valence_edge_eV": 3.63, "share_on_the_guest": 0.86}, "film's_strain_energy_eV": 5.68, "atoms_within_3.6_Å_of_the_guest_xyz": "N 0.19 -1.93 0.38; O -1.50 1.16 -0.95; O 0.62 -0.19 2.14; O -2.09 -0.02 1.14; Si 0.03 -1.78 2.09; Si -2.78 0.95 0.08; N 0.06 0.89 -3.00; Si -0.88 -3.04 -0.31; Si -1.62 1.13 -2.62; O -2.36 -2.34 -0.11; Si -2.70 -1.61 1.33; Si 1.79 0.58 2.96"}, "highest_top": {"distance_from_the_lowest_site_Å": 9.3, "film's_bonds_changed_since_then": "none", "neighbours_Å": "O 1.98, O 2.08, O 2.21, Si 2.44, Si 2.55, O 2.63", "guest's_Bader_charge_e": 1.4, "cell's_moment_μB": 5.0, "guest's_Hirshfeld_moment_μB": 4.4, "lowest_empty_level": {"over_the_film's_valence_edge_eV": 3.43, "share_on_the_guest": 0.64}, "film's_strain_energy_eV": 6.08, "atoms_within_3.6_Å_of_the_guest_xyz": "O -0.13 -1.97 0.05; O 0.88 1.49 -1.16; O 2.00 -0.72 -0.59; Si 0.55 2.37 0.27; Si -1.76 1.60 0.93; O -0.21 -0.95 -2.45; O -2.46 0.05 1.01; O -2.06 1.66 -0.80; N 1.54 1.74 1.51; Si -0.07 -2.36 -1.59; Si 2.39 0.71 -1.41; O -0.93 1.24 2.43; Si -0.39 -2.68 1.56; O -1.10 -1.59 2.51; Si 0.49 1.87 2.89; Si 2.69 -2.20 -0.93"}, "hops": [{"top_eV": 1.55, "neighbours_at_the_top_Å": "O 2.13, N 2.17, O 2.39", "next_site_eV": 1.25, "neighbours_there_Å": "O 2.14, N 2.18, O 2.19, O 2.22", "guest_moves_Å": 4.4, "film's_largest_move_Å": 0.4}, {"top_eV": 1.82, "neighbours_at_the_top_Å": "O 1.97, O 2.20, O 2.43", "next_site_eV": 1.63, "neighbours_there_Å": "O 2.02, O 2.12, O 2.20", "guest_moves_Å": 2.6, "film's_largest_move_Å": 0.4}, {"top_eV": 2.07, "neighbours_at_the_top_Å": "O 1.87, O 2.00", "next_site_eV": 1.0, "neighbours_there_Å": "O 1.92, O 2.13, O 2.17, O 2.23, O 2.40", "guest_moves_Å": 3.6, "film's_largest_move_Å": 0.4}, {"top_eV": 2.14, "neighbours_at_the_top_Å": "O 1.98, O 2.08, O 2.21, Si 2.44, Si 2.55, O 2.63", "next_site_eV": 0.83, "neighbours_there_Å": "N 2.06, O 2.15, N 2.18, O 2.52, O 2.59", "guest_moves_Å": 3.8, "film's_largest_move_Å": 0.4}], "film's_bonds_changed_at_the_end": "none", "lasting_change_in_the_film_eV": 0.0}}, "cell 2": {"search": "6 paths that a learned potential proposed, 624 pulls (139 of them drawing together atoms of the film that had lost a bond) and 13 bands met 189 sites and 62 converged saddles, in 22,735 force calls, of which the last 3,666 gained little or nothing.", "barrier_eV": {"r²SCAN": 2.79, "r²SCAN+rVV10": 2.73, "PBEsol": 2.73, "HSE06": 2.99, "DD-PBE0": 3.29}, "r²SCAN": {"lowest_site": {"film's_bonds_changed": {"broken": {"Si–N": 1, "Si–O": 1}, "made": {"Si–O": 1}}, "neighbours_Å": "N 2.05, O 2.28, O 2.34, Si 2.51", "guest's_Bader_charge_e": 1.2, "cell's_moment_μB": 5.0, "guest's_Hirshfeld_moment_μB": 4.62, "highest_filled_level": {"over_the_film's_valence_edge_eV": 0.68, "share_on_the_guest": 0.37}, "lowest_empty_level": {"over_the_film's_valence_edge_eV": 3.24, "share_on_the_guest": 0.72}, "film's_strain_energy_eV": 3.09, "atoms_within_3.6_Å_of_the_guest_xyz": "N -0.06 1.68 -1.17; O 1.57 1.36 0.95; O -2.29 -0.40 0.25; Si 0.41 -2.14 1.24; Si 1.17 2.43 -0.26; O 2.90 -0.66 0.44; Si -2.49 -1.40 -1.09; Si 2.86 0.51 1.53; O -1.84 -2.76 -0.44; O -0.88 -0.01 3.24; O -0.83 -2.40 2.30; O 2.50 -1.75 -1.77; Si -0.86 2.41 -2.49"}, "highest_top": {"distance_from_the_lowest_site_Å": 8.1, "film's_bonds_changed_since_then": {"broken": {"Si–N": 2, "Si–O": 1}, "made": {"Si–N": 1, "Si–O": 1}}, "neighbours_Å": "N 2.19, O 2.20", "guest's_Bader_charge_e": 1.52, "cell's_moment_μB": 5.0, "guest's_Hirshfeld_moment_μB": 4.75, "lowest_empty_level": {"over_the_film's_valence_edge_eV": 1.75, "share_on_the_guest": 0.91}, "film's_strain_energy_eV": 5.75, "atoms_within_3.6_Å_of_the_guest_xyz": "N -0.66 0.49 2.03; O -1.70 0.09 -1.40; O 0.97 -0.46 -2.43; Si -0.93 2.10 1.45; O 0.51 2.55 0.87; O -2.04 1.92 0.28; O 2.44 1.35 -1.40; Si -2.27 1.76 -1.31; Si -2.10 -1.51 -1.82; O 1.65 -0.71 2.67; Si 0.28 -0.14 3.38; O -0.78 -2.23 -2.46; O -2.34 -2.57 -0.61"}, "hops": [{"top_eV": 1.73, "neighbours_at_the_top_Å": "N 2.02, O 2.04, O 2.09", "next_site_eV": 0.76, "neighbours_there_Å": "N 2.01, O 2.11, N 2.25, O 2.26", "guest_moves_Å": 1.4, "film's_largest_move_Å": 1.6, "lesser_sites_passed": 3}, {"top_eV": 2.1, "neighbours_at_the_top_Å": "O 1.94, N 2.04, O 2.19, N 2.26", "next_site_eV": 1.03, "neighbours_there_Å": "N 2.09, N 2.19, Si 2.36, N 2.46", "guest_moves_Å": 1.9, "film's_largest_move_Å": 2.1, "lesser_sites_passed": 4}, {"top_eV": 2.01, "neighbours_at_the_top_Å": "N 2.01, Si 2.33, N 2.47, N 2.52, O 2.64", "next_site_eV": 0.59, "neighbours_there_Å": "N 1.98, N 2.09, Si 2.46", "guest_moves_Å": 2.0, "film's_largest_move_Å": 1.3}, {"top_eV": 1.62, "neighbours_at_the_top_Å": "N 1.95, N 2.02, Si 2.30, O 2.51, Si 2.60", "next_site_eV": 1.17, "neighbours_there_Å": "N 2.06, O 2.25, N 2.25, Si 2.88", "guest_moves_Å": 1.0, "film's_largest_move_Å": 1.6, "lesser_sites_passed": 4}, {"top_eV": 2.75, "neighbours_at_the_top_Å": "N 1.99, O 2.12, O 2.62", "next_site_eV": 1.6, "neighbours_there_Å": "N 2.08, O 2.21, O 2.24, O 2.52", "guest_moves_Å": 2.5, "film's_largest_move_Å": 1.7, "lesser_sites_passed": 1}, {"top_eV": 2.79, "neighbours_at_the_top_Å": "N 2.19, O 2.20", "next_site_eV": 0.76, "neighbours_there_Å": "N 1.95, O 2.16, O 2.20, N 2.46", "guest_moves_Å": 5.5, "film's_largest_move_Å": 0.8, "lesser_sites_passed": 2}], "film's_bonds_changed_at_the_end": {"broken": {"Si–N": 2, "Si–O": 1}, "made": {"Si–N": 1, "Si–O": 1}}, "lasting_change_in_the_film_eV": 0.34}}}, "run_times": ["further relaxations at one charge, in r²SCAN at the searches' cutoff, in our DFT code, 2 runs (111 atoms): 120 to 136 s each on one H100.", "a stretch of the search for hops, in r²SCAN at the searches' cutoff, in our DFT code, 3 runs (111 atoms): 609 to 3,722 s each on one H100.", "bands that could complete a lower chain, in r²SCAN at the searches' cutoff, in our DFT code (111 atoms): 40 s on one H100.", "single points in r²SCAN, with the search for lower states, in our DFT code, 7 runs (110 to 111 atoms): 170 to 746 s each on 8 vCPUs (AMD EPYC 9755).", "single points in r²SCAN, then r²SCAN+rVV10, then PBEsol, with the search for lower states, in our DFT code, 6 runs (111 atoms): 160 to 265 s each on 8 vCPUs (AMD EPYC 9755).", "single points in HSE06, then DD-PBE0, with the search for lower states, in our DFT code, 6 runs (111 atoms): 26 to 34 s each on one H100.", "relaxations of the film with the guest taken out, in r²SCAN at the searches' cutoff, in our DFT code, 2 runs (110 atoms): 241 to 373 s each on 4 vCPUs (AMD EPYC 9755).", "searches for saddles and their ends with a learned potential, and not DFT, 2 runs (111 atoms): 317 to 477 s each on one shared H100.", "saddles from proposed paths, in r²SCAN at the searches' cutoff, in our DFT code (111 atoms): 223 s on one H100."]}